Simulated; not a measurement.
{"formula": "SrCa2SnS4", "space_group": "P2/m", "property": "Bader charges", "method": {"name": "r²SCAN+rVV10, with Bader's analysis of the density", "program": "our DFT code", "known_error": "In our tests on over 100 crystals, our DFT code's and VASP's mean charges of an element differed by 0.01 e in the median, and by about 0.3 e at most, in perchlorates, where our DFT code's match a calculation with all the electrons."}, "notes": ["Sites are numbered by element in the order of the structure's list, and are given only where an element's atoms differ by 0.05 e or more.", "A Bader charge is not an oxidation state: in a salt it's usually smaller, and in an alloy it also counts how the atoms share the space.", "Our own script averages the atoms' charges, and gives any maximum of the density on a bond between two like atoms of a non-metal or metalloid to those atoms.", "The values leave out spin–orbit coupling.", "The remaining notes are on the crystal's structure and ground state.", "The gap in r²SCAN+rVV10 is typically 20 to 30% too narrow, by our tests."], "values": {"mean_charges_e": {"Sr": 1.51, "Ca": 1.52, "Sn": 1.06, "S": -1.4}, "charges_of_unlike_sites_e": {"S1": -1.37, "S2": -1.44}, "mean_basin_volumes_Å3": {"Sr": 18.2, "Ca": 13.5, "Sn": 22.9, "S": 31.9}}, "structure": {"cell": {"a": 7.083, "b": 4.096, "c": 7.151, "beta": 109.34}, "sites": [["Sr", "1a", 0, 0, 0], ["Ca", "1f", 0, 0.5, 0.5], ["Ca", "1g", 0.5, 0, 0.5], ["Sn", "1e", 0.5, 0.5, 0], ["S", "2m", 0.2481, 0, 0.7381], ["S", "2n", 0.2561, 0.5, 0.2628]], "relaxed_in": "r²SCAN+rVV10", "starting_structure": "a calculated one from the Alexandria database"}, "ground_state": {"method": "r²SCAN+rVV10", "program": "our DFT code", "energy_above_hull_meV_per_atom": 55, "magnetic_order": "none"}, "run_times": {"this_property": ["Our DFT code, r²SCAN+rVV10 single point with Bader charges (8 atoms, 224 k-points): 20 s on 4 vCPUs (AMD EPYC)."]}}